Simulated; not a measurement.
{"formula": "Sr3Se2S", "space_group": "P-3m1", "property": "Seebeck coefficient against doping and temperature", "of": {"carriers": "electrons"}, "method": {"name": "Boltzmann equation at a constant relaxation time, on HSE06's bands with spin–orbit coupling, as our own script fitted them to its levels and r²SCAN's", "program": "The DFT code and BoltzTraP2 26.3.1", "known_error": "In our only tests with gaps over 1 eV in r²SCAN, on three oxides and TiCoSb, whose gaps reach 2.2 eV, it fell short of all 14 measured coefficients, typically by a third. Our checks add no k-points between the lines that a note describes, so a value can occasionally be off by several times what they show, above all where many bands cross near an edge, as in a supercell."}, "notes": ["Each mass is that of one parabolic band with as many electrons and the same conductivity or Seebeck coefficient.", "The values without an axis are for grains of all orientations side by side.", "While one sign of carrier conducts, the coefficient depends on how the relaxation time changes with energy, and not on its length. The second set of values has scattering in proportion to the density of states, which in doped crystals missed measurements by more, nearly always falling short, and sometimes had the wrong sign.", "The highest power factor is sought among the dopings of 10¹⁷ to 10²¹ per cm³ that give the coefficient the carriers' own sign, and leave the Fermi level within 0.5 eV of the gap.", "Doping only moves the Fermi level in the static crystal's bands, which is crude at 10²¹ per cm³. Phonon drag and polarons are left out, and whether the crystal can be so doped or so heated isn't calculated.", "The remaining notes are on the crystal's structure and ground state.", "The gap in r²SCAN+rVV10 is typically 20 to 30% too narrow, by our tests."], "structure": {"cell": {"a": 4.359, "c": 10.686}, "sites": [["Sr", "1a", 0, 0, 0], ["Sr", "2d", "1/3", "2/3", 0.3406], ["Se", "2d", "1/3", "2/3", 0.8297], ["S", "1b", 0, 0, 0.5]], "relaxed_in": "r²SCAN+rVV10", "starting_structure": "a calculated one from the Open Quantum Materials Database"}, "values": {"net_doping_per_cm3": [1e+18, 1e+19, 1e+20, 1e+21], "seebeck_coefficient_microvolt_per_K": {"300 K": [-488, -293, -119, -29], "600 K": [-579, -381, -193, -58], "900 K": [-632, -434, -241, -85]}, "seebeck_coefficient_with_scattering_by_density_of_states_microvolt_per_K": {"300 K": [-444, -250, -87, -16], "600 K": [-533, -336, -152, -35], "900 K": [-585, -387, -197, -54]}, "seebeck_coefficient_by_axis_microvolt_per_K": {"a": {"300 K": [-488, -293, -119, -29], "600 K": [-579, -381, -193, -58], "900 K": [-632, -434, -241, -85]}, "c": {"300 K": [-488, -293, -120, -29], "600 K": [-579, -381, -193, -58], "900 K": [-632, -434, -241, -84]}}, "conductivity_over_relaxation_time_1e18_per_ohm_m_s": {"300 K": [0.072, 0.72, 7.1, 65], "600 K": [0.07, 0.7, 6.9, 65], "900 K": [0.069, 0.69, 6.8, 64]}, "conductivity_over_relaxation_time_by_axis_1e18_per_ohm_m_s": {"a": {"300 K": [0.072, 0.72, 7.1, 66], "600 K": [0.07, 0.7, 7.0, 65], "900 K": [0.069, 0.69, 6.8, 65]}, "c": {"300 K": [0.071, 0.71, 7.0, 64], "600 K": [0.07, 0.7, 6.9, 64], "900 K": [0.068, 0.68, 6.8, 63]}}, "fermi_level_above_the_conduction_band_bottom_eV": {"300 K": [-0.08, -0.02, 0.07, 0.36], "600 K": [-0.22, -0.1, 0.04, 0.35], "900 K": [-0.38, -0.2, 0.0, 0.34]}, "conductivity_mass_in_electron_masses": {"300 K": [0.39, 0.39, 0.4, 0.43], "600 K": [0.4, 0.4, 0.41, 0.43], "900 K": [0.41, 0.41, 0.41, 0.44]}, "seebeck_mass_in_electron_masses": {"300 K": [0.96, 0.96, 0.97, 0.97], "600 K": [0.97, 0.97, 0.97, 0.99], "900 K": [0.97, 0.97, 0.98, 0.99]}, "highest_power_factor_over_relaxation_time_1e10_W_per_m_K2_s": {"300 K": 10, "600 K": 28, "900 K": 51}, "doping_at_that_power_factor_per_cm3": {"300 K": 8e+19, "600 K": 2e+20, "900 K": 4e+20}, "seebeck_coefficient_at_that_power_factor_microvolt_per_K": {"300 K": -132, "600 K": -133, "900 K": -136}, "gap_of_these_bands_eV": 2.98}, "ground_state": {"method": "r²SCAN+rVV10", "program": "dft", "energy_above_hull_meV_per_atom": 5, "magnetic_order": "none"}, "notes_on_the_results": {"notes": ["The bands are r²SCAN's, corrected by a fit to HSE06's own levels at 48 k-points. Near the edges the fit misses a point that is left out of it by about 1 meV, on average.", "The bands have a gap of 2.98 eV, against a gap of 2.54 eV in r²SCAN with spin–orbit coupling.", "Within 0.3 eV of their bottom, the conduction bands have minima at M (3 valleys). Valleys with a barrier of under 15 meV between them count as one. Where two bands cross, the interpolation can make the crossing look like a valley.", "The sums count the calculated bands' states within 1.2 eV of the band edges, with BoltzTraP2's limit on the Fermi function's argument (fd._FD_XMAX) set to 60. For the second set, our script finds the mean squared velocity at each energy in bins of 0.005 meV, on up to eight randomly shifted k-meshes.", "BoltzTraP2 interpolated the bands from 459 k-points that symmetry leaves distinct, and misses further points near the edges by about 1 meV. The crystal's lattice planes lie up to 10.7 Å apart, so each k-point near a band edge was put on a line of 12 across the zone, at right angles to those planes. As a check, the sums were repeated with lines of half as many, and with a Fourier series that is smoother from one line to the next, each time with other random shifts. That changes the given tables of Seebeck coefficients and conductivities by 4% or less, with a coefficient's size taken as at least 86 μV/K and at most 500."]}, "run_times": {"this_property": ["r²SCAN single point, 2 runs (6 atoms): 6 s (81 k-points) and 7 s (243 k-points) on 4 vCPUs (AMD EPYC).", "r²SCAN single point with band energies, 2 runs (6 atoms, 81 k-points): 7 s (bands at 11 k-points) and 12 s (bands at 58 k-points) on 4 vCPUs (AMD EPYC).", "r²SCAN+SOC single point with band energies, 3 runs (6 atoms, 81 k-points): from 10 s (bands at 31 k-points) to 23 s (bands at 110 k-points) on 16 vCPUs (AMD EPYC), summing to 49 s.", "r²SCAN+SOC single point with band energies, 2 runs (6 atoms, 81 k-points): 10 s (bands at 7 k-points) and 12 s (bands at 8 k-points) on 4 vCPUs (AMD EPYC).", "Gaussian-process model of a hybrid's correction to the bands, 3 runs: 1 s each on 4 vCPUs (AMD EPYC), summing to 3 s.", "HSE06+SOC single point with band energies, 2 runs (6 atoms, 36 k-points, light settings): 73 s (bands at 23 k-points) and 77 s (bands at 18 k-points) on 16 vCPUs (AMD EPYC).", "r²SCAN+SOC single point with band energies, 2 runs (6 atoms, 81 k-points): 42 s (bands at 136 k-points) and 43 s (bands at 137 k-points) on 16 vCPUs (Intel Xeon).", "BoltzTraP2, band interpolation and Boltzmann transport, 3 runs (6 atoms, 7 bands): from 10 s (459 irreducible k-points) to 18 s (360 irreducible k-points) on 4 vCPUs (AMD EPYC), summing to 41 s.", "BoltzTraP2, band interpolation and search for valleys (6 atoms, 7 bands, 192 irreducible k-points): 3 s on 4 vCPUs (AMD EPYC).", "Together these used 82 vCPU-minutes."]}}